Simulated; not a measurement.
{"formula": "TlAc(SeO4)2", "space_group": "C2/m", "property": "Bader charges", "method": {"name": "r²SCAN, with Bader's analysis of the density", "program": "our DFT code", "known_error": "In our tests on over 100 crystals, our DFT code's and VASP's mean charges of an element differed by 0.01 e in the median, and by about 0.3 e at most, in perchlorates, where our DFT code's match a calculation with all the electrons."}, "notes": ["Sites are numbered by element in the order of the structure's list, and are given only where an element's atoms differ by 0.05 e or more.", "A Bader charge is not an oxidation state: in a salt it's usually smaller, and in an alloy it also counts how the atoms share the space.", "Our own script averages the atoms' charges, and gives any maximum of the density on a bond between two like atoms of a non-metal or metalloid to those atoms.", "The values leave out spin–orbit coupling.", "The remaining notes are on the crystal's structure and ground state.", "The gap in r²SCAN is typically 20 to 30% too narrow, by our tests."], "caution": "The crystal's structure or ground state is in some doubt; see the notes after the results.", "structure": {"cell": {"a": 8.369, "b": 5.805, "c": 9.059, "beta": 93.14}, "sites": [["Tl", "2a", 0, 0, 0], ["Ac", "2c", 0, 0, 0.5], ["Se", "4i", 0.4088, 0, 0.7333], ["O", "4i", 0.296, 0, 0.5748], ["O", "4i", 0.314, 0, 0.8837], ["O", "8j", -0.0206, 0.2664, 0.2775]], "relaxed_in": "r²SCAN", "starting_structure": "a calculated one from the Alexandria database"}, "values": {"mean_charges_e": {"Tl": 0.89, "Ac": 2.45, "Se": 2.96, "O": -1.16}, "charges_of_unlike_sites_e": {"O1": -1.21, "O2": -1.08, "O3": -1.18}, "mean_basin_volumes_Å3": {"Tl": 31.1, "Ac": 23.0, "Se": 8.6, "O": 17.7}}, "ground_state": {"method": "r²SCAN", "program": "our DFT code", "energy_above_hull_meV_per_atom": 35, "magnetic_order": "none"}, "notes_on_the_results": {"notes": ["The basins leave out 3% of the cell, where the density is under 0.001 electrons per bohr³.", "The remaining notes are on the crystal's structure and ground state.", "The crystal's relaxation moved far from the starting structure."]}, "run_times": {"this_property": ["Our DFT code, r²SCAN single point with Bader charges (12 atoms, 192 k-points): 54 s on 4 vCPUs (Intel Xeon)."]}}